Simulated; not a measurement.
{"formula": "Li(O2)4", "space_group": "R-3m", "property": "electric field gradients and quadrupole couplings", "method": {"name": "r²SCAN+rVV10", "program": "dft", "known_error": "These runs use the DFT code's usual PAW data, as the ground state did."}, "notes": ["The gradients are for atoms at rest. Vzz is the tensor's principal value of largest size. A coupling is the size of eQVzz/h, for the isotope's tabulated quadrupole moment Q (Stone, IAEA, INDC(NDS)-0833, 2021). A site's number counts its element's sites in the structure's order.", "The gradients are those of the magnetic state, whose order, uneven filling of the orbitals or slight distortion can give a site a gradient or an asymmetry that the structure's symmetry forbids. Where it makes a site's atoms differ, the largest is given. An NQR line leaves out the hyperfine field of that order, which would split it.", "The remaining notes are on the crystal's structure and ground state.", "r²SCAN+rVV10 can give a metal moments that are too large, or that the real one lacks, and can choose the wrong order."], "caution": "Some of these results are doubtful; see the notes after them.", "structure": {"cell": {"a": 5.662, "c": 11.282}, "sites": [["Li", "3a", 0, 0, 0], ["O", "6c", 0, 0, 0.4467], ["O", "18h", 0.1653, 0.8347, 0.7784]], "relaxed_in": "r²SCAN+rVV10", "starting_structure": "a calculated one from the Alexandria database"}, "values": {"sites": {"Li": {"Vzz_1e21_V_per_m2": -0.1, "asymmetry": 0.0, "Vzz_axis": "along c", "isotope": "7Li", "quadrupole_coupling_size_MHz": 0.097, "highest_NQR_line_MHz": 0.049}, "O1": {"Vzz_1e21_V_per_m2": 13.1, "asymmetry": 0.0, "isotope": "17O", "quadrupole_coupling_size_MHz": 8.11, "highest_NQR_line_MHz": 2.43}, "O2": {"Vzz_1e21_V_per_m2": 17.1, "asymmetry": 0.47, "isotope": "17O", "quadrupole_coupling_size_MHz": 10.6, "highest_NQR_line_MHz": 3.05}}}, "ground_state": {"method": "r²SCAN+rVV10", "program": "dft", "energy_above_hull_meV_per_atom": 43, "magnetic_order": "ferrimagnetic", "kind_of_order_is_decided_in_this_method": false}, "notes_on_the_results": {"notes": ["At O1 and O2, a coarser mesh of k-points may change the gradient by up to a quarter, or by 0.04 × 10²¹ V/m² where it is small.", "The remaining notes are on the crystal's structure and ground state.", "The crystal's relaxation moved far from the starting structure.", "The crystal's relaxation began in space group C2/m with 9 atoms in the primitive cell, and ended within 0.03 Å of the higher symmetry of space group R-3m.", "The crystal's strongest bonds, judged by their lengths, formed chains before its relaxation, and now form a three-dimensional network.", "Learned potentials relaxed some other structures of this formula and put them higher, and DFT didn't calculate them, so one may still be lower.", "The crystal's O₂ or O₃ groups have unpaired electrons, which r²SCAN+rVV10 spreads into a band. The superoxides of K, Rb and Cs are really insulators (Kováčik et al., 2012, arXiv:1206.1423), and this crystal may well be one too.", "We don't give the ground state's band gap, which is in doubt."]}, "run_times": {"this_property": ["r²SCAN+rVV10 single point with electric field gradients (9 atoms, 4,046 k-points, spin-polarised): 88 s on 16 vCPUs (Intel Xeon).", "r²SCAN+rVV10 single point with electric field gradients on a coarser k-mesh as a check (9 atoms, 1,815 k-points, spin-polarised): 78 s on 4 vCPUs (Intel Xeon).", "Together these used 29 vCPU-minutes."]}}